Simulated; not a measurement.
{"formula": "Na2MoO4", "space_group": "Fd-3m", "property": "relaxed structure and ground state", "method": {"name": "r²SCAN+D4", "program": "dft", "in_general": "The crystal is relaxed with density functional theory in a plane-wave PAW code, using r²SCAN+D4, with spin. That is r²SCAN, a meta-GGA functional, with the D4 correction for dispersion forces. DFT starts from a learned potential's guess (PET-MAD or PET-OMat) where that lies near the starting structure, and from the starting structure too where the guess goes far. A few collinear magnetic orders are tried wherever a moment survives, and the relaxation keeps the starting symmetry unless such an order lowers it. All this is at 0 K, for perfectly ordered crystals, without zero-point energy, spin–orbit coupling or a Hubbard U. D4 adds an attraction between pairs of atoms, whose strength goes by their elements, their numbers of neighbours and their estimated charges, and a term for triples. For many elements the pairs' strength can change abruptly with the number of neighbours, which put steps of up to 40 meV per atom in the energies of their measured crystals as we scaled the cells. Such steps turned up with Be, Na, Mg, K, Ca, Cr, Mn, Fe, Co, Ni, Rb, Sr, Tc, Ru, Pd, In, Sn, Cs, Ba, Eu, Re, Os, Tl and Pb, though seldom with some of them. Smaller ones, of up to about 7 meV per atom, also turned up with some of the other elements, most often Mo and W."}, "notes": ["The dispersion term of r²SCAN+D4 can change abruptly with an atom's number of neighbours. As we scaled measured crystals' cells, this put steps of up to 18 meV per atom in the energies of some with Na. We didn't check this crystal or its elements' references for such a step. One could make its cell and energy wrong."], "structure": {"origin_choice": 2, "cell": {"a": 9.036}, "sites": [["Na", "16c", 0, 0, 0], ["Mo", "8b", 0.375, 0.375, 0.375], ["O", "32e", 0.2618, 0.2618, 0.2618]], "relaxed_in": "r²SCAN+D4", "starting_structure": "a measured one from the Crystallography Open Database", "before_relaxation": {"space_group": "Fd-3m", "origin_choice": 2, "cell": {"a": 9.109}, "sites": [["Na", "16c", 0, 0, 0], ["Mo", "8b", 0.375, 0.375, 0.375], ["O", "32e", 0.2627, 0.2627, 0.2627]]}}, "values": {"volume_Å3_per_atom": 13.17, "density_g_per_cm3": 3.71, "formation_energy_eV_per_atom": -2.261, "band_gap_eV": 4.87, "least_direct_gap_eV": 4.89, "magnetic_order": "none"}, "measured": ["Measured at 298 K: a = 9.109 Å (Fortes, Acta Crystallographica E, 2015; COD 2240655). The relaxed volume is 2.4% smaller. In the measured cell, the relaxed fractional coordinates put every atom within 0.02 Å of its measured place."], "notes_on_the_results": {"notes": ["Relaxed Na₂MoO₄: space group Fd-3m, 14 atoms in the primitive cell, 13.17 Å³ per atom, 3.71 g/cm³", "Neighbours: Na has 6 O at 2.37 Å [NaO₆ octahedron, angles 85 to 95°]. Mo has 4 O at 1.77 Å [MoO₄ tetrahedron]. O has 1 Mo at 1.77 Å and 3 Na at 2.37 Å. The shortest Na–Na distance is 3.19 Å, Na–Mo 3.75 Å and Mo–Mo 3.91 Å.", "Formation energy: −2.261 eV per atom, from bcc Na (space group Im-3m), bcc Mo (space group Im-3m) and O₂ molecules.", "Magnetism: no moments survive from a start with parallel spins.", "Band gap (r²SCAN+D4): 4.87 eV, indirect, from Γ to a point near k = (0.48, 0, 0). The least direct gap is 4.89 eV, at a point near k = (0.1, 0, 0). Here k is in the reciprocal axes of the conventional cell."]}, "run_times": {"this_calculation": ["r²SCAN+D4 single point, 2 runs (14 atoms): 3 s (6×6×6 k-mesh) and 6 s (4×4×4 k-mesh, spin-polarised) on 4 vCPUs (AMD EPYC).", "r²SCAN+D4 relaxation (14 atoms, 4×4×4 k-mesh, 4 steps): 13 s on 4 vCPUs (Intel Xeon).", "r²SCAN+D4 single point with band energies, 2 runs (14 atoms, 4×4×4 k-mesh): 4 s (bands at 33 k-points) and 5 s (bands at 12 k-points) on 4 vCPUs.", "Together these used 2.1 vCPU-minutes."]}}